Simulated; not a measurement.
{"formula": "CuAgAu4Zn2", "space_group": "R-3m", "property": "relaxed structure and formation energy", "method": {"name": "r²SCAN", "program": "dft", "known_error": "On alloys and other crystals with few anions or none in our tests, it missed measured formation enthalpies by 0.05 eV per atom and volumes by 1.5% on average. Its competing phases and elements may have used any of our builds. Put on one zero, their energies agreed within 0.13 meV per atom in nine of ten, but about one magnetic run in fifty ended in another state."}, "notes": ["A learned potential took the relaxation's first steps, and DFT finished it. No distortion of lower symmetry was looked for, except any that an order of spins or orbitals brings, so the crystal may be unstable against one.", "The values with spin–orbit coupling rest on a further run, with no atom moved. All the others leave it out.", "The hull is built from a list of measured and predicted phases of these elements, in the same method. Most of those were relaxed by a learned potential and then loosely by DFT, which in a few left the potential's cell as it was.", "In our tests the cohesive energies of 22 transition metals missed by 0.4 eV per atom on average, and a compound carries its elements' errors in proportion.", "The states at the Fermi level are averaged over about 0.1 eV.", "A label such as Au1 counts that element's sites, in the structure's order.", "The formation energy is relative to fcc Cu, fcc Ag, fcc Au and hcp Zn.", "Our list of phases has no other structure of this formula, so none was compared."], "values": {"formation_energy_eV_per_atom": -0.134, "energy_above_hull_meV_per_atom": 23, "cohesive_energy_eV_per_atom": 3.06, "band_gap_eV": 0.0, "states_at_fermi_level_per_eV_per_atom": 0.25, "unenhanced_sommerfeld_coefficient_mJ_per_K2_per_mol_of_atoms": 0.59, "density_g_per_cm3": 14.3, "volume_Å3_per_atom": 15.82, "magnetic_order": "none", "formation_energy_with_spin_orbit_eV_per_atom": -0.138, "band_gap_with_spin_orbit_eV": 0.0, "states_at_fermi_level_with_spin_orbit_per_eV_per_atom": 0.25, "dimensions_of_bonding": 3, "is_polar": false, "nearest_neighbours_Å": {"Cu–Au": 2.6, "Au–Zn": 2.66, "Ag–Au": 2.79}, "neighbours": {"Cu": "8 Au (2 at 2.60 and 6 at 2.69 Å) [cube]", "Ag": "8 Au (6 at 2.79 and 2 at 2.88 Å) and 6 Zn at 3.13 Å", "Au1": "1 Cu at 2.60 Å, 4 Zn (3 at 2.66 and 1 at 2.87 Å), 3 Ag at 2.79 Å and 3 Au at 3.14 Å", "Au2": "3 Cu at 2.69 Å, 4 Zn (1 at 2.70 and 3 at 2.80 Å), 1 Ag at 2.88 Å and 6 Au (3 at 3.03 and 3 at 3.14 Å)", "Zn": "8 Au at 2.66 to 2.87 Å and 3 Ag at 3.13 Å"}, "shortest_distances_of_other_pairs_Å": {"Cu–Zn": 3.2}, "lowest_mixture_of_other_formulas": [{"formula": "AgAu2Zn", "space_group": "P4/mmm", "share_of_atoms": 0.5, "formation_energy_eV_per_atom": -0.162, "structure_is_by_analogy": true}, {"formula": "CuAu2Zn", "space_group": "Fm-3m", "share_of_atoms": 0.5, "formation_energy_eV_per_atom": -0.153, "structure_is_from": "the Materials Project"}], "energy_above_that_mixture_meV_per_atom": 23}, "structure": {"cell": {"a": 4.453, "c": 22.109}, "sites": [["Cu", "3a", 0, 0, 0], ["Ag", "3b", 0, 0, 0.5], ["Au", "6c", 0, 0, 0.1176], ["Au", "6c", 0, 0, 0.3696], ["Zn", "6c", 0, 0, 0.2473]], "relaxed_in": "r²SCAN", "before_relaxation": {"source": "a calculated one from the Alexandria database", "space_group": "R-3m", "cell": {"a": 4.53, "c": 22.285}, "sites": [["Cu", "3a", 0, 0, 0], ["Ag", "3b", 0, 0, 0.5], ["Au", "6c", 0, 0, 0.1182], ["Au", "6c", 0, 0, 0.3697], ["Zn", "6c", 0, 0, 0.2473]]}}, "notes_on_the_results": {"notes": ["No lower state came from starting with parallel spins."]}, "run_times": {"relaxation_and_ground_state": ["The learned potential PET-MAD, first guess at the structure, which DFT may not use (8 atoms): 12 s on 4 vCPUs (AMD EPYC).", "r²SCAN single point, 5 runs (8 atoms): from 7 s (256 k-points, light settings) to 17 s (864 k-points) on 4 vCPUs (AMD EPYC), summing to 57 s.", "r²SCAN relaxation (8 atoms, 338 k-points, 5 steps): 19 s on 4 vCPUs (AMD EPYC).", "r²SCAN relaxation (8 atoms, 864 k-points, 5 steps): 12 s on 16 vCPUs (AMD EPYC).", "r²SCAN single point with band energies (8 atoms, 392 k-points, bands at 180 k-points): 10 s on 16 vCPUs (AMD EPYC).", "r²SCAN single point with density of states (8 atoms, 196 k-points, 1,568-point k-mesh for the density of states): 20 s on 4 vCPUs (AMD EPYC).", "r²SCAN+SOC single point with density of states (8 atoms, 196 k-points, 1,568-point k-mesh for the density of states): 23 s on 16 vCPUs (AMD EPYC).", "Together these used 19 vCPU-minutes."]}}